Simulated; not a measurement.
{"material": "amorphous SiO₂/largely crystalline HfO₂ with an oxide layer of 75% Ca and 25% La", "family": "dipole layers between amorphous silica and largely crystalline hafnia", "design": {"dopant": "La", "codopant": "Ca", "share": 75}, "added_cations_1e14_per_cm2": {"Ca": 5.44, "La": 1.81}, "method": "Learned potentials made this structure. NEP89 quenched the two films, and PET-MAD relaxed them, and then, with every mass set to 25 u, melted the middle of the stack at 5000 K, held it at 3200 K for 4.5 ps, cooled it to 1400 K in 9 ps and then to 100 K, and relaxed it. r²SCAN at 500 eV (PAW, Γ point, dipole correction) then relaxed it for up to 12 steps, towards 0.12 eV/Å. Atoms tagged 0 stayed where the potentials put them, and those tagged 2 moved as one body. The undoped stacks' and crystalline oxides' values were calculated beforehand in the DFT code, with the same PAW files. A threshold shift is the vacuum step of a blank, which is the same stack with a layer of HfO₂, less this stack's.", "check_against_measurements": "This method missed its check: for six elements, differences between mean shifts were 0.32 V off, where 0.25 was allowed and predicting no change gives 0.44. That supports a large change's direction, and not its size. The other quantities are unchecked. No measured shift was compared for Ca.", "limits": "There is no silicon channel, gate metal or fixed charge, and the layer was put at the interface by hand. The potentials have no explicit long-range electrostatics. PET-MAD's energies favour large dipoles more than r²SCAN's do, so it probably exaggerates differences between layers. The slab's free faces can set its gap. The melt's height is fixed by an assumed volume for each oxide, which the added thickness mostly repeats.", "note": "This is one small glass. Its step scatters from glass to glass by 0.6 to 1.2 V, depending on the layer, so only the mean of many is a prediction. A state's shares are as the DFT code divides it among the atoms, and another division would give other shares.", "zero_of_the_shifts": "The blank only adds HfO₂ to HfO₂, which should shift nothing, yet its vacuum step lies 0.26 ± 0.05 V from that of the stack with no layer, for an unknown cause. So the zero of these shifts is unsure by about that much, and those from the blank were mostly more negative than the measured ones.", "threshold_shift_of_all_cells_V": {"mean": -0.811, "standard_error": 0.077, "cells": 128, "mean_from_the_stack_with_no_layer": -0.547}, "r2SCAN": {"vacuum_step_hafnia_less_silica_eV": -0.262, "slab_gap_eV": 4.183, "highest_filled_state_shares": {"O": 0.94, "Si": 0.0, "Hf": 0.05, "Ca": 0.01, "La": 0.0}, "lowest_empty_state_shares": {"O": 0.63, "Si": 0.15, "Hf": 0.04, "Ca": 0.06, "La": 0.12}, "threshold_shift_V": -0.841, "largest_force_left_eV_per_angstrom": 0.178, "dopants": {"Ca": {"effective_coordination_number": 4.61, "oxygen_bond_angstrom": 2.34, "share_of_its_oxygens_on_Si": 0.22, "share_of_its_oxygens_on_Hf": 0.85}, "La": {"effective_coordination_number": 4.87, "oxygen_bond_angstrom": 2.393, "share_of_its_oxygens_on_Si": 0.25, "share_of_its_oxygens_on_Hf": 0.75}}, "Si_O_Si_bridges": 45, "oxygens_on_one_Si": 6, "O_O_bonds": 0}, "structure_from_the_learned_potentials": {"cell_angstrom": [10.5, 10.5, 29.0], "elements": "O Si O Si O O Si Si O Si O Si O O O O Si O O O O Si Si O O O Si O O O O O Si O O O O Si O O O O Si O O Si Si Si O O O Si O O Si O O O O O O Si Si O O O O O Si Si Si Si O O O O O Hf O Hf O Hf O O O O Hf O O O Hf O O O Hf Hf O O O O O Hf O O O Hf O O O O O Hf Hf Hf Hf Hf Hf O O Hf O O O O Hf Hf O Hf O O Hf O Hf O O O O Hf Hf Hf O O O O O Ca O O Ca O O Ca O Ca Ca La O O Ca La O", "tags": "11000111100000111010100001100110101010001001010000001100100111111111110012121112111122121221121111122122122212211212212221221212222211112212121111111111111111111", "positions_angstrom": [[9.68, 8.96, 12.212], [6.966, 2.265, 11.388], [5.775, 4.204, 5.698], [0.482, 7.724, 6.342], [7.397, 4.171, 7.708], [2.925, 3.621, 10.085], [5.321, 10.371, 10.96], [5.585, 6.737, 14.466], [6.617, 3.462, 12.434], [7.151, 4.893, 6.262], [1.87, 5.605, 8.577], [2.647, 4.184, 8.588], [4.549, 8.046, 6.6], [10.038, 4.964, 7.573], [7.003, 2.606, 9.814], [6.777, 5.261, 10.654], [6.413, 6.654, 9.934], [0.224, 9.252, 5.797], [7.725, 7.594, 9.742], [6.677, 8.81, 7.712], [5.692, 1.285, 11.624], [1.114, 0.074, 6.25], [10.056, 5.0, 5.942], [2.691, 8.866, 8.503], [0.391, 0.531, 7.618], [1.752, 5.09, 11.873], [3.022, 4.081, 11.637], [0.072, 7.45, 7.917], [1.223, 1.496, 5.469], [10.3, 5.76, 10.135], [0.408, 0.874, 12.241], [8.544, 4.627, 5.438], [2.708, 9.223, 10.051], [0.797, 4.043, 5.462], [1.757, 9.27, 13.03], [3.434, 2.932, 5.753], [6.62, 9.967, 10.069], [5.918, 7.465, 7.231], [4.088, 4.281, 7.852], [10.306, 6.548, 5.46], [5.052, 5.695, 15.54], [8.363, 1.619, 7.803], [0.286, 5.98, 8.598], [10.386, 3.336, 11.269], [2.669, 10.062, 6.303], [6.044, 4.929, 12.078], [9.507, 0.617, 8.426], [7.537, 9.067, 9.058], [5.611, 6.534, 8.523], [2.092, 7.518, 6.29], [8.942, 9.605, 8.53], [4.738, 3.371, 6.656], [8.378, 1.715, 11.956], [9.832, 1.215, 9.874], [7.131, 2.637, 8.193], [1.788, 3.089, 7.715], [9.776, 5.426, 12.766], [5.706, 2.26, 7.426], [6.842, 6.506, 6.294], [6.501, 5.933, 13.274], [3.892, 10.384, 10.186], [9.912, 1.801, 11.361], [4.385, 7.94, 12.045], [5.576, 7.374, 11.11], [4.425, 4.931, 11.898], [3.136, 7.975, 11.023], [4.936, 9.477, 12.288], [1.241, 9.666, 10.507], [0.553, 9.697, 12.024], [0.151, 4.926, 11.51], [1.808, 2.898, 6.078], [3.081, 8.616, 6.938], [3.708, 0.381, 17.878], [1.989, 9.143, 23.558], [6.823, 0.437, 17.532], [5.489, 9.141, 23.554], [0.438, 3.181, 14.674], [0.226, 7.069, 19.257], [8.781, 4.347, 15.943], [3.74, 2.744, 23.12], [1.991, 0.249, 19.932], [3.674, 1.554, 19.539], [9.799, 7.103, 14.936], [0.095, 5.762, 17.784], [3.742, 4.213, 21.73], [7.241, 4.212, 21.739], [5.658, 4.576, 17.586], [1.998, 6.7, 23.503], [0.436, 8.431, 17.592], [0.239, 4.216, 21.742], [7.238, 2.739, 23.125], [5.744, 3.232, 16.044], [8.832, 8.076, 19.202], [8.988, 6.699, 23.51], [3.792, 6.712, 19.42], [0.404, 1.665, 19.425], [5.542, 5.507, 19.903], [7.242, 5.852, 17.757], [1.967, 5.639, 19.892], [1.993, 3.892, 23.55], [7.243, 1.487, 21.539], [4.467, 1.762, 16.56], [3.747, 6.742, 21.544], [0.232, 1.49, 21.544], [2.082, 2.779, 19.475], [5.492, 5.331, 22.027], [0.237, 9.462, 21.745], [7.242, 6.74, 21.548], [5.472, 7.923, 18.877], [3.738, 9.461, 21.738], [8.987, 3.891, 23.558], [8.961, 4.555, 17.965], [0.512, 1.71, 16.017], [3.74, 7.993, 23.131], [2.094, 9.503, 18.072], [0.239, 7.995, 23.138], [8.989, 5.332, 22.034], [3.128, 8.497, 16.714], [5.49, 1.448, 23.49], [7.239, 7.992, 23.134], [3.738, 1.487, 21.539], [10.352, 2.999, 17.954], [7.241, 9.459, 21.74], [5.491, 6.697, 23.504], [10.258, 5.12, 14.772], [0.238, 2.744, 23.128], [4.872, 2.774, 18.476], [5.49, 0.075, 22.021], [0.241, 6.742, 21.553], [8.987, 9.143, 23.562], [1.988, 0.079, 22.027], [5.487, 3.89, 23.551], [7.173, 6.971, 19.45], [0.66, 0.532, 17.819], [7.411, 3.283, 18.44], [8.978, 5.526, 19.862], [1.987, 1.452, 23.495], [8.988, 0.079, 22.028], [7.071, 1.442, 19.191], [1.992, 5.332, 22.028], [5.457, 0.515, 19.99], [8.985, 1.449, 23.501], [2.8, 2.739, 16.217], [3.881, 5.445, 17.872], [4.255, 7.243, 13.498], [1.9, 4.379, 17.926], [1.613, 0.243, 15.3], [1.603, 5.698, 15.226], [3.269, 4.413, 14.729], [9.253, 0.939, 15.836], [6.455, 7.978, 14.933], [8.4, 7.618, 13.369], [2.195, 8.067, 19.446], [5.321, 9.128, 16.746], [9.08, 9.84, 17.57], [2.992, 0.728, 13.588], [3.068, 2.968, 12.778], [8.952, 0.732, 19.646], [7.727, 2.403, 15.312], [1.375, 8.066, 15.184], [4.719, 0.5, 15.103]]}, "structure_after_r2SCAN": {"cell_angstrom": [10.5, 10.5, 29.0], "elements": "O Si O Si O O Si Si O Si O Si O O O O Si O O O O Si Si O O O Si O O O O O Si O O O O Si O O O O Si O O Si Si Si O O O Si O O Si O O O O O O Si Si O O O O O Si Si Si Si O O O O O Hf O Hf O Hf O O O O Hf O O O Hf O O O Hf Hf O O O O O Hf O O O Hf O O O O O Hf Hf Hf Hf Hf Hf O O Hf O O O O Hf Hf O Hf O O Hf O Hf O O O O Hf Hf Hf O O O O O Ca O O Ca O O Ca O Ca Ca La O O Ca La O", "tags": "11000111100000111010100001100110101010001001010000001100100111111111110012121112111122121221121111122122122212211212212221221212222211112212121111111111111111111", "positions_angstrom": [[9.568, 9.152, 11.936], [6.926, 2.342, 11.386], [5.775, 4.204, 5.698], [0.482, 7.724, 6.342], [7.397, 4.171, 7.708], [2.895, 3.637, 10.091], [5.313, 10.443, 10.898], [5.517, 7.012, 14.37], [6.542, 3.523, 12.436], [7.151, 4.893, 6.262], [1.87, 5.605, 8.577], [2.647, 4.184, 8.588], [4.549, 8.046, 6.6], [10.038, 4.964, 7.573], [6.98, 2.664, 9.804], [6.72, 5.317, 10.697], [6.383, 6.686, 9.944], [0.224, 9.252, 5.797], [7.71, 7.606, 9.759], [6.677, 8.81, 7.712], [5.649, 1.357, 11.569], [1.114, 0.074, 6.25], [10.056, 5.0, 5.942], [2.691, 8.866, 8.503], [0.391, 0.531, 7.618], [1.683, 5.153, 11.858], [2.958, 4.147, 11.63], [0.072, 7.45, 7.917], [1.223, 1.496, 5.469], [10.261, 5.815, 10.102], [0.372, 0.992, 12.24], [8.544, 4.627, 5.438], [2.69, 9.327, 10.015], [0.797, 4.043, 5.462], [1.601, 9.337, 13.045], [3.434, 2.932, 5.753], [6.624, 10.006, 10.043], [5.918, 7.465, 7.231], [4.088, 4.281, 7.852], [10.306, 6.548, 5.46], [4.876, 6.198, 15.565], [8.363, 1.619, 7.803], [0.286, 5.98, 8.598], [10.311, 3.421, 11.223], [2.669, 10.062, 6.303], [5.966, 4.99, 12.111], [9.507, 0.617, 8.426], [7.537, 9.067, 9.058], [5.611, 6.534, 8.523], [2.092, 7.518, 6.29], [8.942, 9.605, 8.53], [4.738, 3.371, 6.656], [8.334, 1.775, 11.912], [9.83, 1.261, 9.854], [7.131, 2.637, 8.193], [1.788, 3.089, 7.715], [9.659, 5.602, 12.647], [5.706, 2.26, 7.426], [6.842, 6.506, 6.294], [6.381, 6.019, 13.298], [3.905, 10.456, 10.091], [9.861, 1.881, 11.334], [4.324, 8.043, 11.971], [5.519, 7.467, 11.056], [4.35, 5.011, 11.889], [3.062, 8.072, 10.989], [4.882, 9.572, 12.225], [1.269, 9.854, 10.488], [0.489, 9.816, 11.967], [0.08, 5.001, 11.485], [1.808, 2.898, 6.078], [3.081, 8.616, 6.938], [3.471, 0.911, 17.798], [1.688, 9.91, 23.397], [6.528, 1.245, 17.326], [5.188, 9.908, 23.393], [0.278, 3.521, 14.488], [-0.058, 7.755, 19.179], [8.58, 4.91, 15.804], [3.439, 3.51, 22.959], [1.699, 0.98, 19.793], [3.386, 2.228, 19.377], [9.745, 7.443, 14.68], [-0.194, 6.53, 17.598], [3.441, 4.98, 21.568], [6.941, 4.978, 21.577], [5.376, 5.18, 17.436], [1.697, 7.467, 23.341], [0.195, 9.135, 17.484], [-0.062, 4.982, 21.58], [6.938, 3.506, 22.964], [5.413, 3.76, 15.842], [8.543, 8.771, 19.058], [8.688, 7.466, 23.348], [3.461, 7.48, 19.14], [0.122, 2.428, 19.278], [5.233, 6.263, 19.738], [6.939, 6.526, 17.596], [1.643, 6.379, 19.676], [1.692, 4.658, 23.389], [6.943, 2.253, 21.377], [4.351, 2.178, 16.446], [3.447, 7.508, 21.383], [-0.069, 2.256, 21.382], [1.835, 3.478, 19.27], [5.191, 6.097, 21.865], [-0.064, 10.228, 21.583], [6.942, 7.506, 21.386], [5.252, 8.669, 18.762], [3.437, 10.228, 21.576], [8.687, 4.657, 23.397], [8.691, 5.331, 17.814], [0.475, 1.998, 15.75], [3.44, 8.759, 22.97], [1.829, 10.152, 18.095], [-0.062, 8.761, 22.976], [8.689, 6.098, 21.873], [2.987, 8.697, 17.198], [5.19, 2.214, 23.329], [6.939, 8.758, 22.973], [3.438, 2.253, 21.377], [9.997, 3.777, 17.966], [6.941, 10.225, 21.579], [5.19, 7.464, 23.342], [10.117, 5.424, 14.653], [-0.063, 3.51, 22.967], [4.67, 3.35, 18.314], [5.19, 0.842, 21.86], [-0.059, 7.509, 21.391], [8.687, 9.909, 23.401], [1.687, 0.845, 21.866], [5.186, 4.656, 23.39], [6.88, 7.65, 19.307], [0.454, 1.261, 17.688], [7.149, 3.949, 18.159], [8.698, 6.238, 19.714], [1.687, 2.218, 23.334], [8.687, 0.845, 21.867], [6.763, 2.181, 19.07], [1.692, 6.098, 21.867], [5.184, 1.216, 19.833], [8.685, 2.215, 23.34], [2.592, 3.023, 16.058], [3.597, 5.997, 17.784], [4.156, 7.368, 13.414], [1.569, 5.067, 17.733], [1.543, 0.429, 15.24], [1.445, 5.946, 15.312], [3.141, 4.712, 14.659], [9.14, 1.36, 15.696], [6.388, 8.293, 14.667], [8.299, 7.866, 13.15], [1.781, 8.835, 19.552], [5.09, 9.527, 16.646], [8.85, 10.514, 17.534], [2.971, 0.798, 13.469], [2.998, 3.048, 12.779], [8.651, 1.456, 19.478], [7.555, 2.873, 15.682], [1.176, 8.322, 15.367], [4.546, 0.764, 15.089]]}, "run_times": ["melt and quench of 2 cells with the learned potential PET-MAD, 64 runs (161 atoms): 1,942 to 5,912 s each on 4 vCPUs (AMD EPYC, Intel Xeon).", "r²SCAN relaxation, 128 runs (161 atoms): 113 to 760 s each on 16 vCPUs (AMD EPYC, Intel Xeon).", "HSE06 single point, 4 runs (161 atoms): 579 to 783 s each on 16 vCPUs (AMD EPYC, Intel Xeon)."]}